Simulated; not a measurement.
{"formula": "FeCo5", "space_group": "P4/mmm", "property": "Bader charges", "method": {"name": "r²SCAN, with Bader's analysis of the density", "program": "our DFT code", "known_error": "In our tests on over 100 crystals, our DFT code's and VASP's mean charges of an element differed by 0.01 e in the median, and by about 0.3 e at most, in perchlorates, where our DFT code's match a calculation with all the electrons."}, "notes": ["Sites are numbered by element in the order of the structure's list, and are given only where an element's atoms differ by 0.05 e or more.", "A Bader charge is not an oxidation state: in a salt it's usually smaller, and in an alloy it also counts how the atoms share the space.", "Our own script averages the atoms' charges, and gives any maximum of the density on a bond between two like atoms of a non-metal or metalloid to those atoms.", "Electrons between the atoms, as in an electride, count as an atom's unless the density has a maximum there.", "The remaining notes are on the crystal's structure and ground state.", "r²SCAN puts the magnetic metals Cr, Fe and Co too low in energy beside many of their compounds, so one that has been made can seem unstable, most of all where that element is among its competing phases.", "r²SCAN can give a metal moments that are too large, or that the real one lacks, and can choose the wrong order."], "caution": "The crystal's structure or ground state is in some doubt; see the notes after the results.", "values": {"mean_charges_e": {"Fe": 0.19, "Co": -0.04}, "charges_of_unlike_sites_e": {"Co1": 0.0, "Co2": -0.01, "Co3": -0.08}, "mean_basin_volumes_Å3": {"Fe": 11.2, "Co": 11.0}}, "structure": {"cell": {"a": 2.479, "c": 10.73}, "sites": [["Fe", "1a", 0, 0, 0], ["Co", "1d", 0.5, 0.5, 0.5], ["Co", "2g", 0, 0, 0.3357], ["Co", "2h", 0.5, 0.5, 0.1751]], "relaxed_in": "r²SCAN", "starting_structure": "a calculated one from the Alexandria database"}, "ground_state": {"method": "r²SCAN", "program": "our DFT code", "energy_above_hull_meV_per_atom": 74, "magnetic_order": "ferromagnetic"}, "notes_on_the_results": {"notes": ["The remaining notes are on the crystal's structure and ground state.", "Another structure of this formula, one from Alexandria in space group Cmmm, lies 14 meV per atom below the crystal."]}, "run_times": {"this_property": ["Our DFT code, r²SCAN single point with Bader charges (6 atoms, 1,350 k-points, spin-polarised): 75 s on 4 vCPUs (AMD EPYC)."]}}